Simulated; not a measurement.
{"series": "Al(CH3CH(CH2)CH3)(Cp)* (CH3CH(CH2)CH3 is isobutyl, C4H9) (Cp is cyclopentadienyl, C5H5), on the clean faces of conductors", "what_changes": "the face", "about": "These values are gathered from the members' own records, and the series may have further members that aren't given here. A pair of members is compared in the methods that have both. The methods disagree on it if two put it in opposite orders, each by more than any stated margin, and it's otherwise too close to tell if one is within that margin. Signs are counted likewise. A percentage is null where the mean size is within the margin. Agreement between methods doesn't show that they're right.", "quantities": [{"quantity": "the energy of Al(solid) + 9 CH4(g) → Al(CH3CH(CH2)CH3)(Cp)* + 11 H2(g), in eV", "methods_and_checks": ["Plane-wave PAW DFT. rev-vdW-DF2 made the structures and vibrations, from starts that learned potentials proposed, and r²SCAN+rVV10, optB88-vdW and RPBE are single points on those structures. optB88-vdW is close kin to rev-vdW-DF2, so their agreement shows little, and RPBE has no dispersion, so it binds large fragments too weakly. A star marks what is adsorbed. Each fragment is alone in its cell on a clean face, where a film that grows is crowded and rough. Energies are electronic, with no zero-point energy unless they say so. Against 9 binding energies of H, O and small molecules on Ru, Rh and Ir, derived from measurements, the mean absolute error was 0.33 eV (29% of the mean size) in rev-vdW-DF2, 0.49 (43%) in r²SCAN+rVV10, 0.33 (29%) in optB88-vdW and 0.29 (25%) in RPBE. In rev-vdW-DF2, all of them were too strong. RPBE's error is mostly that of NH₃ and two alkanes, which it binds too weakly or not at all. In rev-vdW-DF2, 7 differences between them of over 0.2 eV (0.61 on average) were 25% off, and 100% had the right sign. So rev-vdW-DF2 missed our pass mark (0.2 eV and 25%, with differences under 50% off and 85% right in sign). Trends between faces are barely tested. No measured case had a halogen, a precursor or a large ligand, or was on Mo or a compound. In all 26 whole reactions that were checked against tabulated enthalpies (of metal halides, carbonyls and RuO₄), all four methods put the way from the gaseous precursor to the film too far uphill, by a mean 1.6 to 1.9 eV a molecule (47% to 57% of the mean size). Their spread doesn't show this error, and how it's shared among the steps is unknown."], "members": [{"member": "Al₃Sc(111)", "rev-vdW-DF2": 7.11, "r²SCAN+rVV10": 8.17, "optB88-vdW": 6.89, "RPBE": 9.67}, {"member": "Al₃Ta(110)", "rev-vdW-DF2": 7.2, "r²SCAN+rVV10": 8.24, "optB88-vdW": 7.05, "RPBE": 9.74}, {"member": "Al₃Ti(110)", "note": "In DFT 1 of its 4 starts didn't stay whole, and the lowest of those became Al(Cp)* + CH3CH(CH2)CH3*, so this minimum may be a high and short-lived one, whose energy is no guide to how strongly the face binds it.", "rev-vdW-DF2": 7.0, "r²SCAN+rVV10": 8.04, "optB88-vdW": 6.85, "RPBE": 9.52}, {"member": "CoAl(110)", "note": "It had the program's warning on its electronic state: unconfirmed nonmagnetic state. It has a ring that lies on the slab, and holds its Al by only one carbon, so it's well on the way to splitting.", "rev-vdW-DF2": 5.36, "r²SCAN+rVV10": 5.99, "optB88-vdW": 5.39, "RPBE": 8.36}, {"member": "D0₂₃-ZrAl₃(110)", "note": "In DFT 1 of its 4 starts didn't stay whole, and the lowest of those became Al(CH3CH(CH2)CH3)* + (Cp)*, so this minimum may be a high and short-lived one, whose energy is no guide to how strongly the face binds it.", "rev-vdW-DF2": 7.05, "r²SCAN+rVV10": 8.1, "optB88-vdW": 6.88, "RPBE": 9.53}, {"member": "IrAl(110)", "note": "It has a ring that lies on the slab, and holds its Al by only one carbon, so it's well on the way to splitting.", "rev-vdW-DF2": 5.12, "r²SCAN+rVV10": 5.69, "optB88-vdW": 5.19, "RPBE": 8.02}, {"member": "NiAl(100)", "note": "It has a ring that lies on the slab, and holds its Al by only one carbon, so it's well on the way to splitting. In DFT 1 of its 4 starts didn't stay whole, and the lowest of those became Al(CH3CH(CH2)CH3)* + (Cp)*, so this minimum may be a high and short-lived one, whose energy is no guide to how strongly the face binds it.", "rev-vdW-DF2": 5.99, "r²SCAN+rVV10": 7.07, "optB88-vdW": 5.71, "RPBE": 8.7}, {"member": "NiAl(110)", "rev-vdW-DF2": 7.0, "r²SCAN+rVV10": 7.94, "optB88-vdW": 6.78, "RPBE": 9.55}, {"member": "RhAl(110)", "note": "It has a ring that lies on the slab, and holds its Al by only one carbon, so it's well on the way to splitting.", "rev-vdW-DF2": 5.76, "r²SCAN+rVV10": 6.47, "optB88-vdW": 5.77, "RPBE": 8.72}, {"member": "RuAl(100)", "rev-vdW-DF2": 7.19, "r²SCAN+rVV10": 8.29, "optB88-vdW": 7.01, "RPBE": 9.87}, {"member": "RuAl(110)", "note": "It has a ring that lies on the slab, and holds its Al by only one carbon, so it's well on the way to splitting. In DFT 1 of its 4 starts didn't stay whole, and the lowest of those became Al(CH3CH(CH2)CH3)* + (Cp)*, so this minimum may be a high and short-lived one, whose energy is no guide to how strongly the face binds it.", "rev-vdW-DF2": 5.47, "r²SCAN+rVV10": 6.32, "optB88-vdW": 5.45, "RPBE": 8.51}, {"member": "γ-TiAl(110)", "rev-vdW-DF2": 7.06, "r²SCAN+rVV10": 8.07, "optB88-vdW": 6.89, "RPBE": 9.54}, {"member": "η₂-CuAl(001)", "rev-vdW-DF2": 7.3, "r²SCAN+rVV10": 8.29, "optB88-vdW": 7.04, "RPBE": 9.82}, {"member": "θ-CuAl₂(001)", "rev-vdW-DF2": 7.39, "r²SCAN+rVV10": 8.44, "optB88-vdW": 7.12, "RPBE": 9.81}, {"member": "θ-CuAl₂(101)", "rev-vdW-DF2": 7.31, "r²SCAN+rVV10": 8.15, "optB88-vdW": 7.09, "RPBE": 9.75}], "agreement": {"margin": 0.05, "all methods but RPBE": {"on_each_member's_sign": {"agree": 15, "disagree": 0}, "on_each_pair's_order": {"agree": 87, "disagree": 3, "too_close_to_tell": 15}}, "all methods": {"on_each_member's_sign": {"agree": 15, "disagree": 0}, "on_each_pair's_order": {"agree": 84, "disagree": 4, "too_close_to_tell": 17}}, "r²SCAN+rVV10 against rev-vdW-DF2": {"on_each_member's_sign": {"agree": 15, "disagree": 0}, "on_each_pair's_order": {"agree": 91, "disagree": 2, "too_close_to_tell": 12}, "mean_difference": 0.931, "mean_absolute_difference_as_percent_of_the_mean_size": 14.1, "mean_absolute_difference_in_changes_between_members_as_percent_of_their_mean_size": 21.2}, "optB88-vdW against rev-vdW-DF2": {"on_each_member's_sign": {"agree": 15, "disagree": 0}, "on_each_pair's_order": {"agree": 90, "disagree": 1, "too_close_to_tell": 14}, "mean_difference": -0.147, "mean_absolute_difference_as_percent_of_the_mean_size": 2.4, "mean_absolute_difference_in_changes_between_members_as_percent_of_their_mean_size": 14.6}, "RPBE against rev-vdW-DF2": {"on_each_member's_sign": {"agree": 15, "disagree": 0}, "on_each_pair's_order": {"agree": 90, "disagree": 2, "too_close_to_tell": 13}, "mean_difference": 2.65, "mean_absolute_difference_as_percent_of_the_mean_size": 40.1, "mean_absolute_difference_in_changes_between_members_as_percent_of_their_mean_size": 27.4}}}]}